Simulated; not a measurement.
{"material": "In₀.₆₈₇₅Al₀.₁₈₇₅Ga₀.₁₂₅As/Hg₀.₄₃₇₅Cd₀.₀₆₂₅Mg₀.₅S₀.₈₁₂₅Se₀.₁₂₅Te₀.₀₆₂₅ on InP(110)", "family": "junctions between semiconductors of different families", "design": {"substrate": "InP", "face": "110", "first": "In0.6875Al0.1875Ga0.125As", "second": "Hg0.4375Cd0.0625Mg0.5S0.8125Se0.125Te0.0625"}, "junction": "In₀.₆₈₇₅Al₀.₁₈₇₅Ga₀.₁₂₅As/Hg₀.₄₃₇₅Cd₀.₀₆₂₅Mg₀.₅S₀.₈₁₂₅Se₀.₁₂₅Te₀.₀₆₂₅ on InP(110)", "substrate": "InP", "face": "110", "method": "VASP. Each layer is strained to the substrate's lattice and relaxed in r²SCAN+rVV10. Its band edges are HSE06's, plus the shift that spin–orbit coupling gives the valence edge in r²SCAN. A superlattice of the two, relaxed in r²SCAN, lines them up. An alloy's conduction edge is the centre of its lowest unfolded valley. Its valence edge comes from the centre of its cell's three top levels, split again by the standard three-band formula, with its parents' calculated splitting under this strain and the cell's own strength of spin–orbit coupling.", "check_against_measurements": {"summary": "Against 14 measured junctions between families, the barrier for holes missed by 0.38 eV on average and by up to 0.75. Ten have germanium or its tin alloy as one side, six of them from one laboratory, and all ten steps came out too large in size. Only two join a III–V to a II–VI, and both came out about 0.2 eV too small. The other two, with silicon and copper chloride, came out 0.6 eV too small, and silicon-rich layers were left out of these rules after that was seen. Ten were measured on (001), where the offset depends on the interface's make-up, and all were calculated on (110). Barriers for electrons missed by 0.34 on average, their changes were no better than predicting none, and the gaps weren't scored.", "properties": {"barrier for holes": {"bar": "missed, with values 0.38 eV off on average against a bar of 0.34, though its error in a change is 0.17 where predicting no change has 0.49", "least_change_taken_as_resolved": "0.65 eV"}}, "failed": {"barrier for electrons": "an error in a change of 0.34 eV, against a bar of 0.17 and 0.33 for predicting no change"}}, "limits": "The atoms are at rest and the interfaces abrupt. Each layer is taken as coherent and uniform, whether or not it could be grown so. This method's gaps are mostly too small, by up to about 0.3 eV in cubic III–V compounds, 0.5 in cubic II–VI ones and 0.9 in ZnO, so it can close a narrow gap that is really open. Real interfaces between families mix and dope each other, which is left out. Against the centre of the top levels in cells of 256 atoms, in r²SCAN without spin–orbit coupling, an alloy's valence edge was mostly within 0.04 eV, but up to 0.12 too low in alloys of very unlike anions, whose highest, partly localised level lay up to 0.18 above it. The small cell also mixes the valleys, so the conduction edge can lie 0.3 eV above the cell's lowest level, and is then uncertain by about 0.1.", "definition": "A barrier is the step in energy that a carrier meets in passing from the first layer into the second, as the mean of the superlattice's two interfaces. For electrons it is the second layer's conduction edge less the first's, and for holes the first layer's valence edge less the second's.", "barriers_eV": {"HSE06": {"electrons": -0.141, "holes": 1.059}, "HSE06 with spin–orbit coupling": {"electrons": -0.141, "holes": 1.075}}, "alignment_as_calculated": "of type II, with electrons in the second layer and holes in the first, whose edges lie 0.68 eV apart, though its smaller barrier is near enough to zero for the method's error to change the type", "first_layer": {"material": "In0.6875Al0.1875Ga0.125As", "cell": "one special quasirandom structure of 32 atoms", "unstrained_a_by_Vegards_law_A": 5.953, "mean_strain_in_plane_percent": -1.14, "strain_along_growth_axis_percent": 0.67, "mean_tensile_stress_in_plane_GPa": -1.4, "mean_bond_lengths_A": {"Al–As": 2.459, "Ga–As": 2.468, "In–As": 2.613}, "band_gap_eV": {"HSE06": 0.907, "HSE06 with spin–orbit coupling": 0.816}, "HSE06_valleys_above_conduction_edge_eV": {"Γ": [0.0], "L": [0.94, 0.93, 0.77, 0.78], "X": [1.14, 1.18, 0.98], "Δ": [1.22, 1.23, 1.06]}, "splitting_of_top_two_valence_bands_from_its_parents_under_this_strain_eV": 0.079, "small_cells_own_highest_level_above_the_valence_edge_eV": -0.009, "structure_before_relaxing": {"cell_A": [[8.323, 0.0, 0.0], [0.0, 11.77, 0.0], [0.0, 0.0, 8.477]], "symbols": ["In", "As", "Ga", "As", "In", "As", "In", "As", "In", "As", "Al", "As", "In", "As", "In", "As", "Al", "As", "In", "As", "In", "As", "In", "As", "Al", "As", "In", "As", "Ga", "As", "In", "As"], "positions_A": [[0.0, 0.0, 1.06], [0.0, 1.471, 3.179], [2.081, 2.942, 3.179], [2.081, 4.414, 1.06], [0.0, 0.0, 5.298], [0.0, 1.471, 7.417], [2.081, 2.942, 7.417], [2.081, 4.414, 5.298], [0.0, 5.885, 1.06], [0.0, 7.356, 3.179], [2.081, 8.828, 3.179], [2.081, 10.299, 1.06], [0.0, 5.885, 5.298], [0.0, 7.356, 7.417], [2.081, 8.828, 7.417], [2.081, 10.299, 5.298], [4.161, 0.0, 1.06], [4.161, 1.471, 3.179], [6.242, 2.942, 3.179], [6.242, 4.414, 1.06], [4.161, 0.0, 5.298], [4.161, 1.471, 7.417], [6.242, 2.942, 7.417], [6.242, 4.414, 5.298], [4.161, 5.885, 1.06], [4.161, 7.356, 3.179], [6.242, 8.828, 3.179], [6.242, 10.299, 1.06], [4.161, 5.885, 5.298], [4.161, 7.356, 7.417], [6.242, 8.828, 7.417], [6.242, 10.299, 5.298]]}, "structure_after_relaxing": {"cell_A": [[8.323, 0.0, 0.0], [0.0, 11.77, 0.0], [0.0, 0.0, 8.475]], "symbols": ["In", "As", "Ga", "As", "In", "As", "In", "As", "In", "As", "Al", "As", "In", "As", "In", "As", "Al", "As", "In", "As", "In", "As", "In", "As", "Al", "As", "In", "As", "Ga", "As", "In", "As"], "positions_A": [[0.042, 0.012, 1.096], [0.103, 1.608, 3.178], [2.141, 2.975, 3.157], [2.182, 4.409, 1.157], [0.046, 0.017, 5.259], [0.006, 1.491, 7.414], [2.132, 2.979, 7.432], [2.186, 4.377, 5.197], [0.037, 5.897, 1.096], [0.095, 7.466, 3.166], [2.135, 8.803, 3.165], [2.193, 10.26, 1.166], [0.035, 5.894, 5.255], [0.002, 7.348, 7.422], [2.134, 8.814, 7.436], [2.096, 10.174, 5.196], [4.126, -0.004, 1.095], [4.069, 1.461, 3.076], [6.194, 2.981, 3.16], [6.145, 4.524, 1.069], [4.126, 0.016, 5.263], [4.146, 1.344, 7.52], [6.182, 2.977, 7.434], [6.138, 4.491, 5.287], [4.127, 5.888, 1.091], [4.062, 7.262, 3.174], [6.183, 8.812, 3.162], [6.138, 10.381, 1.075], [4.124, 5.877, 5.259], [4.137, 7.145, 7.414], [6.172, 8.808, 7.44], [6.238, 10.294, 5.293]]}}, "second_layer": {"material": "Hg0.4375Cd0.0625Mg0.5S0.8125Se0.125Te0.0625", "cell": "one special quasirandom structure of 32 atoms", "unstrained_a_by_Vegards_law_A": 5.854, "mean_strain_in_plane_percent": 0.53, "strain_along_growth_axis_percent": -0.92, "mean_tensile_stress_in_plane_GPa": 0.4, "mean_bond_lengths_A": {"Cd–S": 2.555, "Cd–Se": 2.648, "Hg–S": 2.574, "Hg–Se": 2.65, "Hg–Te": 2.755, "Mg–S": 2.457, "Mg–Se": 2.562, "Mg–Te": 2.721}, "band_gap_eV": {"HSE06": 1.826, "HSE06 with spin–orbit coupling": 1.75}, "HSE06_valleys_above_conduction_edge_eV": {"Γ": [0.0], "L": [1.4, 1.39, 1.66, 1.67], "X": [2.12, 2.12, 2.13], "Δ": [2.22, 2.22, 2.17]}, "splitting_of_top_two_valence_bands_from_its_parents_under_this_strain_eV": 0.029, "small_cells_own_highest_level_above_the_valence_edge_eV": 0.223, "structure_before_relaxing": {"cell_A": [[8.323, 0.0, 0.0], [0.0, 11.77, 0.0], [0.0, 0.0, 8.253]], "symbols": ["Cd", "S", "Hg", "Te", "Hg", "S", "Hg", "S", "Mg", "S", "Mg", "Se", "Hg", "S", "Hg", "S", "Mg", "Se", "Mg", "S", "Hg", "S", "Hg", "S", "Mg", "S", "Mg", "S", "Mg", "S", "Mg", "S"], "positions_A": [[0.0, 0.0, 1.032], [0.0, 1.471, 3.095], [2.081, 2.942, 3.095], [2.081, 4.414, 1.032], [0.0, 0.0, 5.158], [0.0, 1.471, 7.221], [2.081, 2.942, 7.221], [2.081, 4.414, 5.158], [0.0, 5.885, 1.032], [0.0, 7.356, 3.095], [2.081, 8.828, 3.095], [2.081, 10.299, 1.032], [0.0, 5.885, 5.158], [0.0, 7.356, 7.221], [2.081, 8.828, 7.221], [2.081, 10.299, 5.158], [4.161, 0.0, 1.032], [4.161, 1.471, 3.095], [6.242, 2.942, 3.095], [6.242, 4.414, 1.032], [4.161, 0.0, 5.158], [4.161, 1.471, 7.221], [6.242, 2.942, 7.221], [6.242, 4.414, 5.158], [4.161, 5.885, 1.032], [4.161, 7.356, 3.095], [6.242, 8.828, 3.095], [6.242, 10.299, 1.032], [4.161, 5.885, 5.158], [4.161, 7.356, 7.221], [6.242, 8.828, 7.221], [6.242, 10.299, 5.158]]}, "structure_after_relaxing": {"cell_A": [[8.323, 0.0, 0.0], [0.0, 11.77, 0.0], [0.0, 0.0, 8.203]], "symbols": ["Cd", "S", "Hg", "Te", "Hg", "S", "Hg", "S", "Mg", "S", "Mg", "Se", "Hg", "S", "Hg", "S", "Mg", "Se", "Mg", "S", "Hg", "S", "Hg", "S", "Mg", "S", "Mg", "S", "Mg", "S", "Mg", "S"], "positions_A": [[-0.117, -0.014, 1.034], [-0.126, 1.495, 3.098], [2.023, 2.862, 3.114], [2.098, 4.602, 0.984], [-0.021, -0.11, 5.105], [-0.066, 1.441, 7.147], [2.091, 2.805, 7.095], [2.143, 4.499, 5.125], [-0.178, 6.078, 1.025], [-0.041, 7.47, 3.029], [2.085, 8.713, 3.133], [2.105, 10.319, 1.129], [0.009, 5.878, 5.101], [-0.105, 7.404, 7.193], [2.12, 8.703, 7.23], [2.065, 10.176, 5.097], [4.229, -0.035, 0.966], [4.28, 1.469, 3.028], [6.301, 3.054, 3.078], [6.269, 4.518, 1.098], [4.174, -0.149, 5.117], [4.213, 1.381, 7.182], [6.215, 3.023, 7.17], [6.163, 4.478, 5.062], [4.39, 6.078, 1.08], [4.2, 7.409, 3.136], [6.236, 8.829, 3.077], [6.163, 10.211, 1.018], [4.163, 5.915, 5.126], [4.298, 7.318, 7.161], [6.239, 8.83, 7.176], [6.254, 10.13, 5.128]]}}, "superlattice_before_relaxing": {"cell_A": [[8.323, 0.0, 0.0], [0.0, 11.77, 0.0], [0.0, 0.0, 33.355]], "symbols": ["In", "As", "Ga", "As", "In", "As", "In", "As", "In", "As", "Al", "As", "In", "As", "In", "As", "Al", "As", "In", "As", "In", "As", "In", "As", "Al", "As", "In", "As", "Ga", "As", "In", "As", "In", "As", "Ga", "As", "In", "As", "In", "As", "In", "As", "Al", "As", "In", "As", "In", "As", "Al", "As", "In", "As", "In", "As", "In", "As", "Al", "As", "In", "As", "Ga", "As", "In", "As", "Cd", "S", "Hg", "Te", "Hg", "S", "Hg", "S", "Mg", "S", "Mg", "Se", "Hg", "S", "Hg", "S", "Mg", "Se", "Mg", "S", "Hg", "S", "Hg", "S", "Mg", "S", "Mg", "S", "Mg", "S", "Mg", "S", "Cd", "S", "Hg", "Te", "Hg", "S", "Hg", "S", "Mg", "S", "Mg", "Se", "Hg", "S", "Hg", "S", "Mg", "Se", "Mg", "S", "Hg", "S", "Hg", "S", "Mg", "S", "Mg", "S", "Mg", "S", "Mg", "S"], "positions_A": [[0.042, 0.012, 1.096], [0.103, 1.608, 3.178], [2.141, 2.975, 3.157], [2.182, 4.409, 1.157], [0.046, 0.017, 5.259], [0.006, 1.491, 7.414], [2.132, 2.979, 7.432], [2.186, 4.377, 5.197], [0.037, 5.897, 1.096], [0.095, 7.466, 3.166], [2.135, 8.803, 3.165], [2.193, 10.26, 1.166], [0.035, 5.894, 5.255], [0.002, 7.348, 7.422], [2.134, 8.814, 7.436], [2.096, 10.174, 5.196], [4.126, 11.766, 1.095], [4.069, 1.461, 3.076], [6.194, 2.981, 3.16], [6.145, 4.524, 1.069], [4.126, 0.016, 5.263], [4.146, 1.344, 7.52], [6.182, 2.977, 7.434], [6.138, 4.491, 5.287], [4.127, 5.888, 1.091], [4.062, 7.262, 3.174], [6.183, 8.812, 3.162], [6.138, 10.381, 1.075], [4.124, 5.877, 5.259], [4.137, 7.145, 7.414], [6.172, 8.808, 7.44], [6.238, 10.294, 5.293], [0.042, 0.012, 9.571], [0.103, 1.608, 11.653], [2.141, 2.975, 11.632], [2.182, 4.409, 9.632], [0.046, 0.017, 13.734], [0.006, 1.491, 15.889], [2.132, 2.979, 15.907], [2.186, 4.377, 13.672], [0.037, 5.897, 9.571], [0.095, 7.466, 11.641], [2.135, 8.803, 11.64], [2.193, 10.26, 9.641], [0.035, 5.894, 13.73], [0.002, 7.348, 15.897], [2.134, 8.814, 15.911], [2.096, 10.174, 13.671], [4.126, 11.766, 9.57], [4.069, 1.461, 11.551], [6.194, 2.981, 11.636], [6.145, 4.524, 9.544], [4.126, 0.016, 13.738], [4.146, 1.344, 15.995], [6.182, 2.977, 15.909], [6.138, 4.491, 13.762], [4.127, 5.888, 9.566], [4.062, 7.262, 11.649], [6.183, 8.812, 11.638], [6.138, 10.381, 9.55], [4.124, 5.877, 13.734], [4.137, 7.145, 15.889], [6.172, 8.808, 15.915], [6.238, 10.294, 13.768], [8.205, 11.756, 17.984], [8.197, 1.495, 20.048], [2.023, 2.862, 20.064], [2.098, 4.602, 17.934], [8.302, 11.66, 22.055], [8.257, 1.441, 24.097], [2.091, 2.805, 24.045], [2.143, 4.499, 22.075], [8.145, 6.078, 17.975], [8.282, 7.47, 19.98], [2.085, 8.713, 20.083], [2.105, 10.319, 18.079], [0.009, 5.878, 22.052], [8.217, 7.404, 24.143], [2.12, 8.703, 24.18], [2.065, 10.176, 22.047], [4.229, 11.735, 17.917], [4.28, 1.469, 19.978], [6.301, 3.054, 20.028], [6.269, 4.518, 18.048], [4.174, 11.621, 22.068], [4.213, 1.381, 24.133], [6.215, 3.023, 24.121], [6.163, 4.478, 22.012], [4.39, 6.078, 18.03], [4.2, 7.409, 20.086], [6.236, 8.829, 20.027], [6.163, 10.211, 17.968], [4.163, 5.915, 22.076], [4.298, 7.318, 24.111], [6.239, 8.83, 24.126], [6.254, 10.13, 22.078], [8.205, 11.756, 26.187], [8.197, 1.495, 28.251], [2.023, 2.862, 28.267], [2.098, 4.602, 26.136], [8.302, 11.66, 30.258], [8.257, 1.441, 32.3], [2.091, 2.805, 32.248], [2.143, 4.499, 30.277], [8.145, 6.078, 26.177], [8.282, 7.47, 28.182], [2.085, 8.713, 28.286], [2.105, 10.319, 26.282], [0.009, 5.878, 30.254], [8.217, 7.404, 32.345], [2.12, 8.703, 32.382], [2.065, 10.176, 30.249], [4.229, 11.735, 26.119], [4.28, 1.469, 28.181], [6.301, 3.054, 28.231], [6.269, 4.518, 26.25], [4.174, 11.621, 30.27], [4.213, 1.381, 32.335], [6.215, 3.023, 32.323], [6.163, 4.478, 30.214], [4.39, 6.078, 26.233], [4.2, 7.409, 28.289], [6.236, 8.829, 28.229], [6.163, 10.211, 26.171], [4.163, 5.915, 30.278], [4.298, 7.318, 32.313], [6.239, 8.83, 32.329], [6.254, 10.13, 30.281]]}, "superlattice_after_relaxing": {"cell_A": [[8.323, 0.0, 0.0], [0.0, 11.77, 0.0], [0.0, 0.0, 33.355]], "symbols": ["In", "As", "Ga", "As", "In", "As", "In", "As", "In", "As", "Al", "As", "In", "As", "In", "As", "Al", "As", "In", "As", "In", "As", "In", "As", "Al", "As", "In", "As", "Ga", "As", "In", "As", "In", "As", "Ga", "As", "In", "As", "In", "As", "In", "As", "Al", "As", "In", "As", "In", "As", "Al", "As", "In", "As", "In", "As", "In", "As", "Al", "As", "In", "As", "Ga", "As", "In", "As", "Cd", "S", "Hg", "Te", "Hg", "S", "Hg", "S", "Mg", "S", "Mg", "Se", "Hg", "S", "Hg", "S", "Mg", "Se", "Mg", "S", "Hg", "S", "Hg", "S", "Mg", "S", "Mg", "S", "Mg", "S", "Mg", "S", "Cd", "S", "Hg", "Te", "Hg", "S", "Hg", "S", "Mg", "S", "Mg", "Se", "Hg", "S", "Hg", "S", "Mg", "Se", "Mg", "S", "Hg", "S", "Hg", "S", "Mg", "S", "Mg", "S", "Mg", "S", "Mg", "S"], "positions_A": [[-0.024, 0.08, 1.062], [0.107, 1.746, 3.094], [2.156, 3.109, 3.145], [2.202, 4.567, 1.178], [0.056, 0.153, 5.188], [0.01, 1.615, 7.356], [2.134, 3.103, 7.392], [2.195, 4.511, 5.172], [0.037, 6.01, 1.049], [0.086, 7.616, 3.098], [2.144, 8.925, 3.165], [2.204, 10.449, 1.239], [0.044, 6.035, 5.194], [0.007, 7.476, 7.374], [2.136, 8.945, 7.419], [2.106, 10.304, 5.183], [4.188, 11.88, 0.997], [4.081, 1.587, 2.99], [6.197, 3.113, 3.161], [6.15, 4.641, 1.057], [4.137, 0.15, 5.192], [4.151, 1.47, 7.459], [6.189, 3.104, 7.418], [6.149, 4.626, 5.274], [4.155, 6.029, 1.031], [4.083, 7.395, 3.122], [6.178, 8.997, 3.082], [6.128, 10.417, 0.899], [4.138, 6.013, 5.209], [4.144, 7.282, 7.36], [6.18, 8.941, 7.388], [6.248, 10.429, 5.24], [0.044, 0.136, 9.517], [0.114, 1.732, 11.597], [2.145, 3.11, 11.553], [2.187, 4.548, 9.567], [0.047, 0.148, 13.688], [-0.024, 1.522, 15.9], [2.121, 2.944, 15.672], [2.189, 4.513, 13.577], [0.038, 6.03, 9.534], [0.104, 7.588, 11.617], [2.137, 8.938, 11.611], [2.199, 10.393, 9.612], [0.038, 6.032, 13.728], [-0.033, 7.339, 15.978], [2.094, 8.78, 15.784], [2.101, 10.303, 13.649], [4.135, 11.892, 9.512], [4.065, 1.583, 11.49], [6.199, 3.091, 11.62], [6.15, 4.647, 9.53], [4.13, 0.169, 13.702], [4.179, 1.426, 15.978], [6.194, 3.047, 15.832], [6.146, 4.623, 13.739], [4.137, 6.019, 9.506], [4.06, 7.388, 11.582], [6.187, 8.927, 11.596], [6.144, 10.502, 9.507], [4.138, 6.02, 13.673], [4.181, 7.244, 15.807], [6.218, 8.859, 15.761], [6.24, 10.443, 13.706], [8.242, 11.721, 17.977], [8.202, 1.353, 20.125], [2.029, 2.704, 20.071], [2.076, 4.516, 17.984], [8.312, 11.506, 22.129], [8.271, 1.313, 24.142], [2.094, 2.714, 24.096], [2.169, 4.368, 22.088], [8.093, 5.948, 18.122], [8.27, 7.36, 20.076], [2.086, 8.573, 20.078], [2.109, 10.179, 18.057], [0.035, 5.738, 22.135], [8.198, 7.275, 24.198], [2.107, 8.564, 24.202], [2.07, 10.021, 22.053], [4.237, 11.594, 18.008], [4.285, 1.323, 20.061], [6.306, 2.893, 20.094], [6.239, 4.367, 18.091], [4.16, 11.489, 22.166], [4.203, 1.254, 24.208], [6.214, 2.88, 24.147], [6.172, 4.35, 22.043], [4.384, 5.961, 18.07], [4.204, 7.286, 20.119], [6.222, 8.71, 20.067], [6.193, 10.127, 18.03], [4.182, 5.798, 22.111], [4.293, 7.181, 24.15], [6.22, 8.705, 24.159], [6.243, 10.0, 22.117], [8.226, 11.628, 26.236], [8.195, 1.365, 28.292], [2.036, 2.723, 28.381], [2.065, 4.463, 26.222], [8.303, 11.515, 30.302], [8.324, 1.415, 32.263], [2.073, 2.968, 32.57], [2.146, 4.38, 30.361], [8.103, 5.931, 26.215], [8.255, 7.353, 28.186], [2.075, 8.556, 28.293], [2.118, 10.175, 26.306], [-0.011, 5.718, 30.22], [8.291, 7.347, 32.28], [2.072, 8.92, 32.582], [2.06, 10.03, 30.239], [4.24, 11.593, 26.182], [4.283, 1.319, 28.252], [6.296, 2.91, 28.258], [6.236, 4.374, 26.276], [4.16, 11.477, 30.359], [4.139, 1.296, 32.413], [6.226, 2.994, 32.464], [6.147, 4.346, 30.206], [4.359, 5.931, 26.26], [4.188, 7.267, 28.323], [6.201, 8.701, 28.233], [6.17, 10.085, 26.192], [4.16, 5.781, 30.313], [4.192, 7.19, 32.411], [6.214, 8.66, 32.324], [6.239, 9.984, 30.288]]}, "run_times": ["r²SCAN+rVV10 relaxation of a strained layer in VASP, 2 runs (32 atoms): 733 to 3,423 s each on 16 vCPUs (AMD EPYC).", "r²SCAN and HSE06 levels of a strained layer in VASP, 2 runs (32 atoms): 1,268 to 1,520 s each on 16 vCPUs (AMD EPYC).", "r²SCAN levels of a strained layer, without and with spin–orbit coupling, in VASP, 2 runs (32 atoms): 367 to 764 s each on 16 vCPUs (AMD EPYC).", "r²SCAN relaxation of the superlattice in VASP (128 atoms): 4,790 s on 60 vCPUs (AMD EPYC)."]}